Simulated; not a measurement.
{"formula": "SnSe", "space_group": "Fmm2", "property": "plasma frequency and Fermi velocity", "method": {"name": "r²SCAN+rVV10", "program": "The DFT code and BoltzTraP2 26.3.1", "known_error": "In our tests on 28 metals, its plasma frequencies missed the measured ones by 13% in the median and were mostly too high, most of all in the magnets Fe and FeSn, at 1.7 and 2.6 times the measured."}, "notes": ["BoltzTraP2 interpolated the bands from 760 irreducible k-points. The sums over the Fermi surface are at 300 K, without spin–orbit coupling. The plasma frequency is Drude's, unscreened. All electrons are taken to have one mean free path λ, which isn't calculated. Correlations that make electrons heavier are left out."], "caution": "Some of these results are doubtful; see the notes after them.", "values": {"plasma_frequency_eV": 0.93, "rms_fermi_velocity_1e5_m_per_s": 4.63, "resistivity_times_mean_free_path_1e-16_ohm_m2": 274, "lowest_plasma_frequency_eV": 0.83, "highest_plasma_frequency_eV": 1.06, "resistivity_times_mean_free_path_along_best_axis_1e-16_ohm_m2": 204, "resistivity_times_mean_free_path_along_worst_axis_1e-16_ohm_m2": 349}, "structure": {"cell": {"a": 5.993, "b": 12.745, "c": 6.024}, "sites": [["Sn", "8c", 0, 0.1387, 0], ["Se", "8c", 0, 0.1488, 0.4751]], "relaxed_in": "r²SCAN+rVV10", "starting_structure": "a calculated one from the Alexandria database"}, "ground_state": {"method": "r²SCAN+rVV10", "program": "dft", "energy_above_hull_meV_per_atom": 68, "magnetic_order": "none"}, "notes_on_the_results": {"notes": ["The plasma frequency is 1.06 eV along b, 0.90 along a and 0.83 along c, with a root mean square of 0.93. On their own k-mesh, these sums have 0.045 states per eV and atom at the Fermi level.", "The resistivity times λ is 204 × 10⁻¹⁶ Ω m² along b, 316 along a and 349 along c, with a harmonic mean of 274.", "In this method it has few carriers, whose number rests on a slight overlap of the bands, so these figures are only rough.", "The remaining notes are on the crystal's structure and ground state.", "The crystal lies 68 meV per atom above another structure of this formula, one from the Materials Project in space group Pnma."]}, "run_times": {"this_property": ["r²SCAN+rVV10 single point with band energies (4 atoms, 400 k-points, bands at 129 k-points): 15 s on 4 vCPUs (AMD EPYC).", "r²SCAN+rVV10 single point with band energies, 4 runs (4 atoms, 400 k-points): from 8 s (bands at 322 k-points) to 14 s (bands at 760 k-points) on 16 vCPUs (AMD EPYC), summing to 39 s.", "BoltzTraP2, band interpolation and Boltzmann transport, 3 runs (4 atoms, 2 bands): from 5 s (129 irreducible k-points) to 7 s (760 irreducible k-points) on 4 vCPUs (AMD EPYC), summing to 17 s.", "Together these used 13 vCPU-minutes."]}}